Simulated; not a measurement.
{"formula": "RbNa(NH2)2", "space_group": "Pnma", "property": "refractive index and optical absorption", "method": {"name": "r²SCAN+rVV10 by independent particles, moved to HSE06's gap, without excitons, local fields, phonons or spin–orbit coupling", "program": "dft", "known_error": "In our tests on 54 crystals with direct gaps over 1.2 eV, it missed the refractive index measured below the gap by 3% on average, while Abbe numbers were about a quarter too high, and absorption near the edge was often only half the measured."}, "notes": ["Local fields would lower the index and the absorption most for light polarised perpendicular to its chains.", "The onsets share the error of HSE06's gap. In our tests on 150 semiconductors to which it gave 1 to 4 eV, HSE06 missed the measured gap by 0.3 eV on average, and was up to about 1 eV too narrow in ionic ones.", "The remaining notes are on the crystal's structure and ground state.", "The gap in r²SCAN+rVV10 is typically 20 to 30% too narrow, by our tests."], "values": {"refractive_index_at_long_wavelengths": 1.62, "electronic_permittivity": 2.61, "refractive_index_at_589_nm": 1.64, "refractive_index_at_589_nm_by_polarisation": {"along a": 1.64, "along b": 1.64, "along c": 1.65}, "birefringence_at_long_wavelengths": 0.01, "birefringence_at_589_nm": 0.014, "abbe_number": 29, "onset_of_direct_absorption_at_1_per_μm_eV": 3.72, "onset_above_band_gap_eV": 0.16, "onset_of_direct_absorption_at_10_per_μm_eV": 5.83, "direct_absorption_at_589_nm_per_μm": 0, "efficiency_of_an_ideal_solar_cell_0.5_μm_thick_by_direct_absorption_percent": 0.6}, "structure": {"cell": {"a": 7.521, "b": 3.98, "c": 12.694}, "sites": [["Rb", "4c", 0.1542, 0.25, 0.2292], ["Na", "4c", 0.3541, 0.25, 0.4998], ["N", "4c", 0.1081, 0.25, 0.6244], ["N", "4c", 0.1197, 0.25, 0.8929], ["H", "4c", 0.1056, 0.25, 0.8126], ["H", "4c", 0.2555, 0.25, 0.9008], ["H", "8d", 0.0467, 0.0519, 0.5874]], "relaxed_in": "r²SCAN+rVV10", "starting_structure": "a guess, made by putting other elements into another crystal's structure, and relaxing or resizing it with learned potentials"}, "ground_state": {"method": "r²SCAN+rVV10", "program": "dft", "energy_above_hull_meV_per_atom": 0, "magnetic_order": "none"}, "notes_on_the_results": {"notes": ["Every transition is moved up by 0.95 eV, which makes the least direct gap 3.55 eV, as in HSE06. That is also its band gap.", "The transition across r²SCAN+rVV10's least direct gap, at Γ, is weak: its Kane energy 2|p|²/m is 0.58 eV, as a mean over polarisations (0.00 along a, 1.7 along b and 0.00 along c). The first transition at that point whose mean Kane energy is 1 eV or more lies 0.46 eV higher.", "Some polarisation reaches 1 per μm at 3.57 eV, and at 4.04 eV all of them do, a spread of 0.46 eV. By axis, it is first reached at 4.04 eV along a, 3.57 eV along b and 4.00 eV along c.", "Up to 11 eV, the mean ε₂, smoothed by 0.1 eV, has peaks of 2.0 at 7.4 eV and 2.3 at 9.8 eV."]}, "run_times": {"this_property": ["HSE06 single point with band energies (32 atoms, 30 k-points, bands at 7 k-points): 32 s on 16 vCPUs (Intel Xeon).", "r²SCAN+rVV10 single point with independent-particle optics (32 atoms, 48 k-points, 24-point k-mesh for the optics, 151 bands, k·p interpolation between the k-points): 21 s on 16 vCPUs (AMD EPYC).", "r²SCAN+rVV10 single point with independent-particle optics (32 atoms, 48 k-points, 1 k-point for the optics, 48 empty bands): 10 s on 16 vCPUs (Intel Xeon).", "Together these used 17 vCPU-minutes."]}}